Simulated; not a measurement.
{"material": "Ni(111) on Zr-ended SrZrO₃(010) (orthorhombic perovskite structure)", "family": "metal films on oxides and halides", "design": {"metal": "Ni(111)", "substrate": "SrZrO3(010):Zr"}, "interface": "Ni(111) on Zr-ended SrZrO₃(010) (orthorhombic perovskite structure)", "metal_structure": "fcc", "model": "A clean film on a clean face, at 0 K. It is strained to a common cell with at least six of its atoms to a layer, and never to a smaller one or a multiple of that, even where the two lattices match, so it usually meets the face at many different sites. The work of adhesion is the work to part them, or twice the metal's surface energy if that is less. The contact angle follows from it by the Young–Dupré equation.", "method": "r²SCAN+rVV10 with PAW at 450 eV, in the DFT code. The learned potential PET-MAD searched for the face's reconstruction and the film's placing, and DFT relaxed the lowest that it found, with the ceramic's lower half held and the film's outer layers rigid. There is no dipole correction. Each material's crystal and surface energy, and an insulator's band edges, were calculated once beforehand, and aren't among this design's timed runs.", "check_against_measurements": {"summary": "The work of adhesion was compared with published wetting, mostly read at second hand (Harding 1970, Ogino 1973, Li 1992, Gladkikh 2015, and others). Nearly all is of liquid drops, whose works were divided by 0.78, the median ratio of the liquids' measured tensions to the calculated surface energies. On 46 pairs, changes were 0.73 J/m² off, against 0.84 for predicting none, but changes of substrate alone were no better than predicting none, and Fe, Co and Ni on silica came out about 1 J/m² too low. So the least change is supported only for a change of metal. A single contact angle, fitted to all pairs, does better, at 0.60. Pairs that reacted in the laboratory were left out, though some are allowed here, such as Ti on MgO. The angle was not scored, and the height and the barrier are unchecked. Three pairs that were found later, on Y₂O₃ and BaTiO₃, were missed by 0.4 to 0.6 J/m², and leave those figures nearly as they are. Only 16 of the listed crystals were compared, so the rest are unchecked, as are films of Sb, Bi and compounds.", "properties": {"work of adhesion": {"bar": "missed, with an error in a change of 0.73 J/m² where at most 0.45 was allowed, and 73% of signs right where 80% were needed", "least_change_taken_as_resolved": "0.8 J/m²"}}, "failed": {"a work of adhesion's change between two substrates": "an error in a change of 0.68 J/m², against a bar of 0.45 and 0.60 for predicting no change"}}, "warnings": ["This face's ending names its highest atoms, or an ionic crystal's highest cation, which needn't make up its whole outer plane.", "The pair was screened for reactions by a potential with no spin, which can miss this metal's."], "work_of_adhesion_J_per_m2": 1.53, "work_to_part_J_per_m2": 1.53, "work_to_part_before_sides_relax_J_per_m2": 2.05, "work_to_part_by_PET_MAD_J_per_m2": 1.2, "given_back_as_sides_relax_J_per_m2": {"film": 0.21, "ceramic": 0.31}, "contact_angle_degrees": 112, "metal_surface_energy_J_per_m2": 2.47, "ceramic_surface_energy_mean_of_both_faces_J_per_m2": 1.45, "first_layer_above_highest_ceramic_atom_angstrom": 1.84, "first_layer_to_nearest_ceramic_atom": {"Ni–Sr": {"least_angstrom": 4.29, "mean_angstrom": 4.75, "film_atoms": 20, "film_atoms_near_the_least": 9, "near_means_within_angstrom": 0.35}, "Ni–O": {"least_angstrom": 1.98, "mean_angstrom": 2.63, "film_atoms": 20, "film_atoms_near_the_least": 7, "near_means_within_angstrom": 0.35}, "Ni–Zr": {"least_angstrom": 2.62, "mean_angstrom": 3.04, "film_atoms": 20, "film_atoms_near_the_least": 8, "near_means_within_angstrom": 0.35}}, "in_the_top_angstrom_of_a_cell_of_the_bare_face": "4 O and 2 Zr", "area_angstrom2": 100.9, "film_principal_strains": [0.0044, -0.0344], "angle_as_laid_between_film_shortest_in_plane_bond_and_face_shortest_repeat_degrees": 13.9, "k_mesh": [3, 2, 1], "electron_barrier_with_HSE06_edges_eV": 2.18, "ceramic_HSE06_gap_on_its_mesh_eV": 5.34, "barrier_range_over_the_middle_atoms_eV": 0.39, "barrier_definition": "The bulk's HSE06 conduction edge, lined up on the electrostatic potential at the slab's middle atoms, less the slab's r²SCAN+rVV10 Fermi level. The range is the span of those atoms' line-ups. That span is between single sites of a thin, relaxed slab, and isn't the mean's error. In 173 test designs the innermost atoms alone moved the mean by at most about 0.25 eV.", "bulk_HSE06_and_r2SCAN_edges_seconds_on_16_CPUs": 61, "crystals": ["SrZrO₃ is indexed in Pnma, with a = 5.824 Å, b = 8.187 Å, c = 5.776 Å, as DFT relaxed it. It started from the Crystallography Open Database's entry 1528398, which PET-MAD relaxed first."], "structure_relaxed_by_PET_MAD": {"cell_angstrom": [[5.776, 5.824, 0.0], [-11.552, 5.824, 0.0], [0.0, 0.0, 25.532]], "elements": ["Sr", "Sr", "Sr", "Sr", "Sr", "Sr", "O", "O", "O", "O", "O", "O", "O", "O", "O", "O", "O", "O", "Zr", "Zr", "Zr", "Zr", "Zr", "Zr", "O", "O", "O", "O", "O", "O", "Sr", "Sr", "Sr", "Sr", "Sr", "Sr", "O", "O", "O", "O", "O", "O", "O", "O", "O", "O", "O", "O", "Zr", "Zr", "Zr", "Zr", "Zr", "Zr", "O", "O", "O", "O", "O", "O", "Ni", "Ni", "Ni", "Ni", "Ni", "Ni", "Ni", "Ni", "Ni", "Ni", "Ni", "Ni", "Ni", "Ni", "Ni", "Ni", "Ni", "Ni", "Ni", "Ni", "Ni", "Ni", "Ni", "Ni", "Ni", "Ni", "Ni", "Ni", "Ni", "Ni", "Ni", "Ni", "Ni", "Ni", "Ni", "Ni", "Ni", "Ni", "Ni", "Ni", "Ni", "Ni", "Ni", "Ni", "Ni", "Ni", "Ni", "Ni", "Ni", "Ni", "Ni", "Ni", "Ni", "Ni", "Ni", "Ni", "Ni", "Ni", "Ni", "Ni", "Ni", "Ni", "Ni", "Ni", "Ni", "Ni", "Ni", "Ni", "Ni", "Ni", "Ni", "Ni", "Ni", "Ni", "Ni", "Ni", "Ni", "Ni", "Ni", "Ni"], "positions_angstrom": [[-2.788, 6.077, 5.641], [-8.565, 6.077, 5.641], [2.988, 6.077, 5.641], [-5.876, 8.989, 5.641], [-0.1, 3.165, 5.641], [-5.876, 3.165, 5.641], [-2.477, 8.567, 5.5], [-8.253, 8.567, 5.5], [-2.477, 2.742, 5.5], [-6.187, 5.655, 5.5], [5.365, 5.655, 5.5], [-0.411, 5.655, 5.5], [-4.083, 10.456, 7.201], [1.693, 4.632, 7.201], [-4.083, 4.632, 7.201], [-4.581, 7.544, 7.201], [1.195, 1.72, 7.201], [1.195, 7.544, 7.201], [-2.894, 8.767, 7.485], [2.882, 2.943, 7.485], [-2.894, 2.943, 7.485], [-5.77, 5.855, 7.485], [0.006, 0.031, 7.485], [0.006, 5.855, 7.485], [-1.654, 7.069, 7.846], [-7.43, 7.069, 7.846], [-1.654, 1.245, 7.846], [-7.01, 4.157, 7.846], [-7.01, 9.982, 7.846], [-1.234, 4.157, 7.846], [-8.652, 5.688, 9.625], [2.906, 5.668, 9.582], [-2.839, 5.646, 9.618], [-0.02, 8.557, 9.663], [-5.811, 8.602, 9.572], [-0.038, 2.753, 9.602], [-3.35, 8.806, 9.64], [2.424, 3.007, 9.571], [-3.335, 3.002, 9.576], [-5.293, 5.976, 9.616], [-11.107, 5.905, 9.57], [0.436, 5.892, 9.615], [-7.14, 4.287, 11.17], [-7.138, 10.101, 11.105], [-1.333, 4.254, 11.16], [-1.593, 7.155, 11.242], [-7.268, 7.196, 11.09], [-1.576, 1.357, 11.091], [-5.836, 5.797, 11.612], [-11.64, 5.805, 11.565], [-0.037, 5.767, 11.635], [-2.838, 8.733, 11.644], [2.957, 2.869, 11.556], [-2.841, 2.88, 11.594], [-4.508, 7.47, 12.266], [1.34, 1.554, 11.835], [1.193, 7.51, 11.836], [-4.261, 10.335, 11.955], [1.632, 4.478, 12.016], [-4.17, 4.548, 11.809], [3.284, 8.406, 14.168], [2.729, 6.119, 14.059], [1.543, 10.177, 13.734], [0.978, 7.8, 13.73], [6.122, 11.357, 14.194], [5.542, 9.014, 14.073], [-0.768, 9.578, 14.015], [-1.356, 7.239, 13.991], [3.85, 10.729, 14.022], [-2.465, 11.321, 14.04], [-3.036, 8.983, 14.207], [2.094, 12.509, 13.89], [-4.274, 13.108, 13.742], [-4.726, 10.659, 13.826], [0.373, 14.171, 13.87], [-0.222, 11.892, 14.201], [-6.549, 12.486, 14.088], [-7.124, 10.142, 13.982], [-1.948, 13.642, 14.049], [-3.742, 15.53, 13.862], [4.256, 9.446, 16.07], [3.69, 7.086, 16.085], [2.49, 11.192, 15.928], [1.916, 8.88, 16.002], [1.384, 6.558, 16.036], [6.582, 10.005, 16.064], [0.228, 10.568, 16.05], [-0.348, 8.244, 15.956], [4.809, 11.764, 16.066], [-1.549, 12.353, 16.085], [-2.08, 10.029, 16.071], [-2.664, 7.66, 16.06], [-3.277, 14.115, 15.935], [-3.851, 11.789, 15.935], [-4.425, 9.454, 16.033], [0.806, 12.948, 16.046], [-5.548, 13.501, 16.014], [-6.119, 11.153, 15.988], [-0.924, 14.659, 15.977], [-8.441, 10.584, 16.001], [5.243, 10.44, 18.031], [4.666, 8.111, 18.031], [3.51, 12.188, 18.031], [2.933, 9.858, 18.031], [2.355, 7.528, 18.031], [1.778, 5.198, 18.031], [1.2, 11.605, 18.031], [0.622, 9.276, 18.031], [0.045, 6.946, 18.031], [-0.533, 13.352, 18.031], [-1.11, 11.023, 18.031], [-1.688, 8.693, 18.031], [-2.266, 15.1, 18.031], [-2.843, 12.77, 18.031], [-3.421, 10.44, 18.031], [-3.999, 8.111, 18.031], [-4.576, 14.517, 18.031], [-5.154, 12.188, 18.031], [-5.731, 9.858, 18.031], [-7.464, 11.605, 18.031], [3.318, 8.499, 20.032], [2.74, 6.169, 20.032], [1.585, 10.246, 20.032], [1.007, 7.916, 20.032], [6.206, 11.411, 20.032], [5.628, 9.081, 20.032], [-0.726, 9.664, 20.032], [-1.303, 7.334, 20.032], [3.895, 10.829, 20.032], [-2.458, 11.411, 20.032], [-3.036, 9.081, 20.032], [2.163, 12.576, 20.032], [-4.191, 13.158, 20.032], [-4.769, 10.829, 20.032], [0.43, 14.323, 20.032], [-0.148, 11.994, 20.032], [-6.502, 12.576, 20.032], [-7.079, 10.246, 20.032], [-1.881, 13.741, 20.032], [-3.614, 15.488, 20.032]]}, "structure_relaxed_by_DFT": {"cell_angstrom": [[5.776, 5.824, 0.0], [-11.552, 5.824, 0.0], [0.0, 0.0, 25.532]], "elements": ["Sr", "Sr", "Sr", "Sr", "Sr", "Sr", "O", "O", "O", "O", "O", "O", "O", "O", "O", "O", "O", "O", "Zr", "Zr", "Zr", "Zr", "Zr", "Zr", "O", "O", "O", "O", "O", "O", "Sr", "Sr", "Sr", "Sr", "Sr", "Sr", "O", "O", "O", "O", "O", "O", "O", "O", "O", "O", "O", "O", "Zr", "Zr", "Zr", "Zr", "Zr", "Zr", "O", "O", "O", "O", "O", "O", "Ni", "Ni", "Ni", "Ni", "Ni", "Ni", "Ni", "Ni", "Ni", "Ni", "Ni", "Ni", "Ni", "Ni", "Ni", "Ni", "Ni", "Ni", "Ni", "Ni", "Ni", "Ni", "Ni", "Ni", "Ni", "Ni", "Ni", "Ni", "Ni", "Ni", "Ni", "Ni", "Ni", "Ni", "Ni", "Ni", "Ni", "Ni", "Ni", "Ni", "Ni", "Ni", "Ni", "Ni", "Ni", "Ni", "Ni", "Ni", "Ni", "Ni", "Ni", "Ni", "Ni", "Ni", "Ni", "Ni", "Ni", "Ni", "Ni", "Ni", "Ni", "Ni", "Ni", "Ni", "Ni", "Ni", "Ni", "Ni", "Ni", "Ni", "Ni", "Ni", "Ni", "Ni", "Ni", "Ni", "Ni", "Ni", "Ni", "Ni"], "positions_angstrom": [[-2.788, 6.077, 5.641], [-8.565, 6.077, 5.641], [2.988, 6.077, 5.641], [-5.876, 8.989, 5.641], [-0.1, 3.165, 5.641], [-5.876, 3.165, 5.641], [-2.477, 8.567, 5.5], [-8.253, 8.567, 5.5], [-2.477, 2.742, 5.5], [-6.187, 5.655, 5.5], [5.365, 5.655, 5.5], [-0.411, 5.655, 5.5], [-4.083, 10.456, 7.201], [1.693, 4.632, 7.201], [-4.083, 4.632, 7.201], [-4.581, 7.544, 7.201], [1.195, 1.72, 7.201], [1.195, 7.544, 7.201], [-2.894, 8.767, 7.485], [2.882, 2.943, 7.485], [-2.894, 2.943, 7.485], [-5.77, 5.855, 7.485], [0.006, 0.031, 7.485], [0.006, 5.855, 7.485], [-1.654, 7.069, 7.846], [-7.43, 7.069, 7.846], [-1.654, 1.245, 7.846], [-7.01, 4.157, 7.846], [-7.01, 9.982, 7.846], [-1.234, 4.157, 7.846], [-8.638, 5.675, 9.613], [2.913, 5.663, 9.57], [-2.828, 5.654, 9.627], [-0.029, 8.566, 9.669], [-5.801, 8.61, 9.575], [-0.038, 2.755, 9.581], [-3.332, 8.788, 9.633], [2.412, 3.027, 9.562], [-3.351, 3.01, 9.57], [-5.279, 5.959, 9.603], [-11.087, 5.884, 9.556], [0.442, 5.896, 9.608], [-7.133, 4.283, 11.203], [-7.133, 10.103, 11.126], [-1.327, 4.257, 11.157], [-1.578, 7.156, 11.338], [-7.274, 7.195, 11.062], [-1.565, 1.362, 11.052], [-5.804, 5.806, 11.58], [-11.622, 5.824, 11.529], [0.004, 5.752, 11.603], [-2.871, 8.741, 11.625], [2.949, 2.854, 11.52], [-2.85, 2.873, 11.564], [-4.52, 7.471, 12.168], [1.337, 1.566, 11.793], [1.225, 7.489, 11.828], [-4.265, 10.343, 11.928], [1.645, 4.476, 12.0], [-4.168, 4.539, 11.808], [3.279, 8.412, 14.172], [2.709, 6.112, 14.059], [1.531, 10.183, 13.784], [0.975, 7.804, 13.767], [6.116, 11.346, 14.206], [5.541, 9.014, 14.075], [-0.784, 9.586, 14.014], [-1.368, 7.248, 13.957], [3.84, 10.739, 14.051], [-2.492, 11.334, 14.06], [-3.052, 9.001, 14.226], [2.075, 12.524, 13.908], [-4.27, 13.106, 13.759], [-4.753, 10.679, 13.863], [0.383, 14.183, 13.865], [-0.241, 11.895, 14.202], [-6.562, 12.493, 14.11], [-7.123, 10.151, 14.001], [-1.943, 13.647, 14.084], [-3.73, 15.506, 13.909], [4.25, 9.437, 16.09], [3.675, 7.088, 16.096], [2.497, 11.185, 15.969], [1.917, 8.86, 16.007], [1.367, 6.536, 16.056], [6.571, 9.992, 16.079], [0.226, 10.566, 16.051], [-0.357, 8.248, 15.956], [4.806, 11.764, 16.074], [-1.546, 12.348, 16.106], [-2.092, 10.023, 16.092], [-2.675, 7.66, 16.066], [-3.275, 14.105, 15.969], [-3.848, 11.777, 15.967], [-4.431, 9.434, 16.05], [0.793, 12.93, 16.058], [-5.554, 13.497, 16.032], [-6.126, 11.154, 16.008], [-0.93, 14.66, 16.002], [-8.449, 10.588, 16.022], [5.234, 10.43, 18.059], [4.656, 8.101, 18.059], [3.501, 12.178, 18.059], [2.924, 9.848, 18.059], [2.346, 7.518, 18.059], [1.768, 5.189, 18.059], [1.191, 11.595, 18.059], [0.613, 9.266, 18.059], [0.036, 6.936, 18.059], [-0.542, 13.343, 18.059], [-1.12, 11.013, 18.059], [-1.697, 8.683, 18.059], [-2.275, 15.09, 18.059], [-2.852, 12.76, 18.059], [-3.43, 10.43, 18.059], [-4.008, 8.101, 18.059], [-4.585, 14.508, 18.059], [-5.163, 12.178, 18.059], [-5.741, 9.848, 18.059], [-7.473, 11.595, 18.059], [3.309, 8.489, 20.06], [2.731, 6.159, 20.06], [1.576, 10.236, 20.06], [0.998, 7.907, 20.06], [6.197, 11.401, 20.06], [5.619, 9.072, 20.06], [-0.735, 9.654, 20.06], [-1.312, 7.324, 20.06], [3.886, 10.819, 20.06], [-2.468, 11.401, 20.06], [-3.045, 9.072, 20.06], [2.153, 12.566, 20.06], [-4.2, 13.148, 20.06], [-4.778, 10.819, 20.06], [0.421, 14.313, 20.06], [-0.157, 11.984, 20.06], [-6.511, 12.566, 20.06], [-7.088, 10.236, 20.06], [-1.89, 13.731, 20.06], [-3.623, 15.478, 20.06]]}, "notes_on_the_results": {"warnings": ["The ceramic's top, from which the height is taken, is at its highest O, and 0.32 Å above the bare face's. Of the atoms in its outer 1 Å, 2 of 12 O have risen by 0.16 to 0.32 Å and 5 of 12 O have sunk by 0.11 to 0.26 Å. The rest have kept their heights within 0.1 Å."]}, "run_times": ["search of a film's placings with PET-MAD (140 atoms): 148 s on 16 vCPUs (AMD EPYC).", "r²SCAN+rVV10 relaxation of a slab (140 atoms): 481 s on 60 vCPUs (Intel Xeon).", "r²SCAN+rVV10 relaxation of a slab, 4 runs (60 to 80 atoms): 94 to 698 s each on 16 vCPUs (AMD EPYC, Intel Xeon).", "r²SCAN+rVV10 levels of a slab (140 atoms): 104 s on 60 vCPUs (AMD EPYC)."]}